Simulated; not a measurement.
{"formula": "Ni2NbGa", "space_group": "Fm-3m", "property": "relaxed structure and ground state", "method": {"name": "OFR2", "program": "VASP 6.6.1", "in_general": "The crystal is relaxed with density functional theory in VASP, a plane-wave PAW code, using OFR2, a meta-GGA functional that takes the density's Laplacian in place of the orbitals' kinetic energy, with spin. DFT starts from a learned potential's guess (PET-MAD or PET-OMat) where that lies near the starting structure, and from the starting structure too where the guess goes far. A few collinear magnetic orders are tried wherever a moment survives, and the relaxation keeps the starting symmetry unless such an order lowers it. All this is at 0 K, for perfectly ordered crystals, without zero-point energy, spin–orbit coupling, a Hubbard U or long-range dispersion forces. VASP gives the energies, forces and stresses, and our own optimiser moves the atoms and the cell, with the stress corrected for the finite cutoff. In our tests 14 of 17 magnets with up to four atoms gave a result, for 4 to 38 core-hours each, and most larger ones hadn't after three hours on 16 CPUs. Its stress missed its energy's slope by enough to move the volumes of elemental H, Mn and Fe by 4 to 5%, and its forces on Zr were noisy by up to 0.08 eV/Å. Two elements that it doesn't take here converged in it to energies that seem too low by over 0.1 eV per atom, and a compound could do the same.", "caveats": ["In our tests this functional took one or more elements, which it isn't run on, to energies that seem too low by over 0.1 eV per atom. A compound could do the same."]}, "values": {"volume_Å3_per_atom": 12.98, "density_g_per_cm3": 8.95, "formation_energy_eV_per_atom": -0.356, "band_gap_eV": 0.0, "magnetic_order": "none"}, "structure": {"cell": {"a": 5.923}, "sites": [["Ni", "8c", 0.25, 0.25, 0.25], ["Nb", "4a", 0, 0, 0], ["Ga", "4b", 0.5, 0.5, 0.5]], "relaxed_in": "OFR2", "starting_structure": "a calculated one from the Materials Project", "before_relaxation": {"space_group": "Fm-3m", "cell": {"a": 5.947}, "sites": [["Ni", "8c", 0.25, 0.25, 0.25], ["Nb", "4a", 0, 0, 0], ["Ga", "4b", 0.5, 0.5, 0.5]]}}, "notes_on_the_results": {"notes": ["Relaxed Ni₂NbGa: space group Fm-3m, 4 atoms in the primitive cell, 12.98 Å³ per atom, 8.95 g/cm³", "Neighbours: Ni has 4 Ga at 2.56 Å, 4 Nb at 2.56 Å and 6 Ni at 2.96 Å. Nb has 8 Ni at 2.56 Å and 6 Ga at 2.96 Å. Ga has 8 Ni at 2.56 Å and 6 Nb at 2.96 Å.", "Formation energy: −0.356 eV per atom, from ferromagnetic fcc Ni (space group Fm-3m), bcc Nb (space group Im-3m) and α-Ga (space group Cmce).", "Magnetism: no moments. No lower state came from starting with parallel spins.", "Band gap (OFR2): none, so it is a metal. The density of states at the Fermi level, averaged over about 0.1 eV, is 0.55 per eV per atom."]}, "run_times": {"this_calculation": ["VASP, OFR2 single point, 4 runs (4 atoms, light settings): from 4.2 min (5×5×5 k-mesh, spin-polarised) to 6.0 min (432 k-points, spin-polarised) on 4 vCPUs (AMD EPYC), summing to 20 min.", "The learned potential PET-OMat, finite-difference Hessian to precondition DFT's relaxation, 2 runs (4 atoms): 6 to 8 s each on 4 vCPUs (Intel Xeon).", "VASP, OFR2 relaxation (4 atoms, 7×7×7 k-mesh, 4 steps): 6.0 min on 4 vCPUs (AMD EPYC).", "VASP, OFR2 relaxation (4 atoms, 13×13×13 k-mesh, 3 steps): 9.1 min on 16 vCPUs (AMD EPYC).", "VASP, OFR2 single point with band energies (4 atoms, 1,024 k-points, bands at 83 k-points): 6.8 min on 4 vCPUs (AMD EPYC).", "Together these used 4.6 vCPU-hours."]}}